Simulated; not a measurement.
{"formula": "SiSe2", "space_group": "P2_1/c", "property": "relaxed structure and formation energy", "method": {"name": "r²SCAN+rVV10", "program": "dft", "known_error": "On layered crystals in our tests, it missed measured formation enthalpies by 0.08 eV per atom and volumes by 1.9% on average. Its competing phases and elements may have used any of our builds. Put on one zero, their energies agreed within 0.13 meV per atom in nine of ten, but about one magnetic run in fifty ended in another state."}, "notes": ["A learned potential took the relaxation's first steps, and DFT finished it. No distortion of lower symmetry was looked for, except any that an order of spins or orbitals brings, so the crystal may be unstable against one.", "The hull is built from a list of measured and predicted phases of these elements, in the same method. Most of those were relaxed by a learned potential and then loosely by DFT, which in a few left the potential's cell as it was.", "A label such as Si1 counts that element's sites, in the structure's order.", "A crystal with this formula and space group has been made, but this one began from another, predicted structure, and needn't have the same arrangement of atoms.", "The formation energy is relative to diamond Si and trigonal Se.", "The list of phases keeps few compounds that are far from stable, so others may well be bound, and the lowest mixture would then be lower.", "The gap in r²SCAN+rVV10 is typically 20 to 30% too narrow, by our tests."], "structure": {"cell": {"a": 6.877, "b": 16.45, "c": 11.982, "beta": 90.69}, "sites": [["Si", "4e", 0.1616, 0.1543, 0.2789], ["Si", "4e", 0.1658, 0.5034, 0.2927], ["Si", "4e", 0.3355, 0.1507, 0.7227], ["Si", "4e", 0.336, 0.693, 0.2247], ["Se", "4e", 0.0888, 0.6707, 0.0996], ["Se", "4e", 0.1617, 0.0274, 0.2011], ["Se", "4e", 0.161, 0.2467, 0.1384], ["Se", "4e", 0.2236, 0.1119, 0.8938], ["Se", "4e", 0.281, 0.0347, 0.6219], ["Se", "4e", 0.3324, 0.6092, 0.3757], ["Se", "4e", 0.3379, 0.676, 0.7879], ["Se", "4e", 0.4177, 0.171, 0.3986]], "relaxed_in": "r²SCAN+rVV10", "before_relaxation": {"source": "a guess, made by putting other elements into another crystal's structure, and relaxing or resizing it with learned potentials", "space_group": "P2_1/c", "cell": {"a": 6.96, "b": 16.616, "c": 12.654, "beta": 90.97}, "sites": [["Si", "4e", 0.151, 0.1556, 0.2782], ["Si", "4e", 0.1718, 0.5023, 0.2875], ["Si", "4e", 0.3276, 0.1523, 0.7215], ["Si", "4e", 0.3483, 0.6916, 0.2222], ["Se", "4e", 0.0959, 0.6735, 0.1064], ["Se", "4e", 0.15, 0.0298, 0.2043], ["Se", "4e", 0.152, 0.2461, 0.143], ["Se", "4e", 0.219, 0.1127, 0.8832], ["Se", "4e", 0.2793, 0.0375, 0.6257], ["Se", "4e", 0.3466, 0.606, 0.3632], ["Se", "4e", 0.3501, 0.6793, 0.7859], ["Se", "4e", 0.4053, 0.1707, 0.3932]]}}, "values": {"formation_energy_eV_per_atom": -0.5, "energy_above_hull_meV_per_atom": 0, "cohesive_energy_eV_per_atom": 3.91, "band_gap_eV": 2.54, "gap_is_direct": false, "least_direct_gap_eV": 2.56, "density_g_per_cm3": 3.65, "volume_Å3_per_atom": 28.24, "magnetic_order": "none", "dimensions_of_bonding": 2, "is_polar": false, "nearest_neighbours_Å": {"Si–Se": 2.27}, "neighbours": {"Si1, Si2, Si3 and Si4": "4 Se at 2.27 to 2.30 Å [SiSe₄ tetrahedron, angles 96 to 116°]", "Se1, Se2, Se3, Se4, Se5, Se6, Se7 and Se8": "2 Si at 2.27 to 2.30 Å (79 to 101° apart)"}, "shortest_distances_of_other_pairs_Å": {"Si–Si": 2.92}, "lowest_mixture_of_other_formulas": [{"formula": "Se", "share_of_atoms": 0.667}, {"formula": "Si", "share_of_atoms": 0.333}], "energy_above_that_mixture_meV_per_atom": -500}, "measured": ["Measured on SiSe2 (phase not stated): band gap 2.4 eV.", "Measured on SiSe2 (phase not stated): cohesive energy 3.61 eV per atom (heats of formation).", "Measured on SiSe2 (Ibam): density 3.65 g/cm³.", "Measured on SiSe2 (phase not stated): density 3.665 g/cm³.", "Measured on SiSe2 (Ibam): formation enthalpy -180 kJ/mol (298 K, thermochemical tables).", "Measured on SiSe2 (phase not stated): formation enthalpy -177.6 kJ/mol (single crystal, 298.15 K, fluorine combustion calorimetry).", "Measured on SiSe2 (phase not stated): formation enthalpy -177.6 kJ/mol, or -0.6136 eV/atom (single crystal, 298.15 K, fluorine combustion calorimetry).", "Measured on SiSe2 (Ibam): volume 28.28 Å³/atom (diffraction)."], "notes_on_the_results": {"notes": ["Through their 4 Se, Si1 and Si4 each share corners with 4 Si (Si–Se–Si 97 to 101°). Through their 4 Se, Si2 and Si3 each share an edge with 1 Si, and corners with 2 Si (Si–Se–Si 97 to 100°).", "The strongest bonds, judged by their lengths, form layers, and the shortest contact between those is Se–Se at 3.58 Å.", "Another structure of this formula, one built by analogy with a form of GeSe₂, in space group I-42d, whose strongest bonds, judged by their lengths, form a three-dimensional network, is level with the crystal, and its volume is about 10% smaller.", "Another structure of this formula, a measured one (COD 2107125) in space group Ibam, whose strongest bonds, judged by their lengths, form chains, lies 10 meV per atom above the crystal.", "The relaxed crystal is itself among the listed phases, one built by analogy with a form of GeSe₂.", "No moments survive from a start with parallel spins.", "The band gap is indirect, from the zone-boundary point k = (0, 0, 0.5) to Γ. At their nearest, the two edges' k-points lie 0.26 Å⁻¹ apart. The least direct gap lies at Γ. Here k is in the reciprocal axes of the conventional cell."]}, "run_times": {"relaxation_and_ground_state": ["The learned potential PET-MAD, first guess at the structure, which DFT may not use (48 atoms): 16 s on 4 vCPUs (Intel Xeon).", "r²SCAN+rVV10 single point (48 atoms, 8 k-points, spin-polarised): 29 s on 16 vCPUs (AMD EPYC).", "r²SCAN+rVV10 relaxation, 2 runs (48 atoms): 52 s (36 k-points, 2 steps) and 61 s (8 k-points, 8 steps) on 16 vCPUs (AMD EPYC).", "r²SCAN+rVV10 single point with band energies, 2 runs (48 atoms, 8 k-points): 22 s (bands at 10 k-points) and 36 s (bands at 28 k-points) on 16 vCPUs (AMD EPYC).", "Together these used 54 vCPU-minutes."]}}